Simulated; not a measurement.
{"formula": "C12H17ClN3O6", "space_group": "Fdd2", "property": "band gap", "method": {"name": "HSE06, without phonons or spin–orbit coupling", "program": "dft"}, "notes": ["Coordinates of k are in the reciprocal axes of the conventional cell.", "The remaining notes are on the crystal's structure and ground state.", "r²SCAN+rVV10 can choose the wrong magnetic order, or give one to a crystal that really has none."], "caution": "The crystal's structure or ground state is in some doubt; see the notes after the results.", "values": {"band_gap_eV": 2.13, "gap_type": "indirect, but nearly direct", "valence_top_at": "Γ", "conduction_bottom_at": "zone-boundary point k = (1, 0, 0)", "least_direct_gap_eV": 2.14, "least_direct_gap_at": "zone-boundary point k = (0, 0, 1)", "sizes_of_the_largest_moments_within_atomic_spheres_μB": {"O": 0.2, "N": 0.14}}, "structure": {"cell": {"a": 11.37, "b": 17.118, "c": 14.679}, "sites": [["C", "8a", 0, 0, 0], ["C", "8a", 0, 0, 0.0984], ["C", "16b", 0.0311, 0.4006, 0.2855], ["C", "16b", 0.0503, 0.4696, 0.348], ["C", "16b", 0.0709, 0.45, 0.7406], ["C", "16b", 0.0746, 0.4497, 0.6471], ["C", "16b", 0.0786, 0.2557, 0.0825], ["H", "8a", 0, 0, 0.3538], ["H", "16b", 0.0186, 0.4223, 0.2163], ["H", "16b", 0.0116, 0.2117, 0.0968], ["H", "16b", 0.0446, 0.1345, 0.8047], ["H", "16b", 0.0637, 0.3066, 0.1257], ["H", "16b", 0.0707, 0.2732, 0.0113], ["H", "16b", 0.109, 0.3638, 0.2868], ["H", "16b", 0.1226, 0.4109, 0.7824], ["H", "16b", 0.1335, 0.4102, 0.6126], ["O", "16b", 0.0264, 0.4334, 0.9653], ["O", "16b", 0.0901, 0.3792, 0.4714], ["O", "16b", 0.1006, 0.0181, 0.5803], ["N", "8a", 0, 0, 0.2842], ["N", "16b", 0.0475, 0.4438, 0.4461], ["Cl", "8a", 0, 0, 0.5241]], "relaxed_in": "r²SCAN+rVV10", "starting_structure": "a measured one from the Crystallography Open Database"}, "ground_state": {"method": "r²SCAN+rVV10", "program": "dft", "energy_above_hull_meV_per_atom": 508, "band_gap_eV": 1.14, "magnetic_order": "antiferromagnetic", "kind_of_order_is_decided_in_this_method": false}, "notes_on_the_results": {"notes": ["The remaining notes are on the crystal's structure and ground state.", "Its volume ends 8% smaller than in the measured structure from which it began. The calculation leaves out thermal and zero-point expansion.", "The magnetic order is undecided, since the lowest states are too close to rank with confidence."]}, "run_times": {"this_property": ["HSE06 single point with band energies (78 atoms, 16 k-points, bands at 2 k-points, spin-polarised): 3.3 min on 32 vCPUs (Intel Xeon)."]}}